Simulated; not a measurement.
{"formula": "C15H12Br2O", "space_group": "Cc", "property": "relaxed structure and formation energy", "method": {"name": "r²SCAN+rVV10", "program": "dft", "known_error": "On molecular and organic crystals with hydrogen in our tests, none with a Hubbard U, it put 14 formation energies 0.1 eV per atom below their measured enthalpies, and made volumes 5% too small, on average. Its competing phases and elements may have used any of our builds. Put on one zero, their energies agreed within 0.13 meV per atom in nine of ten, but about one magnetic run in fifty ended in another state."}, "notes": ["The hull is built from a list of measured and predicted phases of these elements, in the same method. Most of those were relaxed by a learned potential and then loosely by DFT, which in a few left the potential's cell as it was.", "The formation energy leaves out zero-point energy, which matters with so much hydrogen.", "The cohesive energy is relative to free atoms, and not to free molecules.", "An organic compound can lie far above the hull and still keep, since its bonds change only over high barriers.", "The groups are judged by their atoms' distances, and leave out bonds to metals.", "A label such as C1 counts that element's sites, in the structure's order.", "The formation energy is relative to graphite, H₂ molecules, O₂ molecules and solid Br₂.", "Our list of phases has no other structure of this formula, so none was compared.", "In a crystal of molecules, the gap in r²SCAN+rVV10 was typically 35 to 45% narrower than by G₀W₀ in our tests."], "values": {"formation_energy_eV_per_atom": -0.058, "energy_above_hull_meV_per_atom": 183, "cohesive_energy_eV_per_atom": 5.04, "band_gap_eV": 3.08, "gap_is_direct": false, "least_direct_gap_eV": 3.09, "density_g_per_cm3": 1.83, "volume_Å3_per_atom": 11.11, "magnetic_order": "none", "covalent_groups_of_non_metals_per_formula_unit": {"C15H12Br2O": 1}, "dimensions_of_bonding": 0, "is_polar": true, "nearest_neighbours_Å": {"C–H": 1.08, "C–O": 1.22, "C–C": 1.38, "C–Br": 1.99}, "neighbours": {"C1 and C2": "1 H at 1.08 to 1.09 Å, 2 C at 1.49 to 1.53 Å (C–C–C 113 to 118°) and 1 Br at 1.99 to 2.02 Å", "C3, C5, C6, C7, C8, C9, C10, C11, C12 and C13": "1 H at 1.08 to 1.09 Å and 2 C at 1.38 to 1.40 Å (C–C–C 120°)", "C4 and C14": "3 C at 1.39 to 1.49 Å", "C15": "1 O at 1.22 Å and 2 C at 1.47 and 1.53 Å", "H1, H2, H3, H4, H5, H6, H7, H8, H9, H10, H11 and H12": "1 C at 1.08 to 1.09 Å", "O": "1 C at 1.22 Å", "Br1 and Br2": "1 C at 1.99 to 2.02 Å"}, "lowest_mixture_of_other_formulas": [{"formula": "C", "share_of_atoms": 0.433}, {"formula": "CH4", "space_group": "I-43m", "share_of_atoms": 0.333, "formation_energy_eV_per_atom": -0.258, "structure_is_from": "the Materials Project"}, {"formula": "(H3O)Br", "space_group": "R3m", "share_of_atoms": 0.167, "formation_energy_eV_per_atom": -0.827, "structure_is_from": "the Materials Project"}, {"formula": "HBr", "space_group": "Cmc2_1", "share_of_atoms": 0.067, "formation_energy_eV_per_atom": -0.264, "structure_is_from": "the Materials Project"}], "energy_above_that_mixture_meV_per_atom": 183}, "structure": {"cell": {"a": 20.35, "b": 7.214, "c": 10.198, "beta": 117.09}, "sites": [["C", "4a", 0, 0.0083, 0], ["C", "4a", 0.0378, 0.1543, 0.4706], ["C", "4a", 0.1014, 0.2735, 0.7318], ["C", "4a", 0.1022, 0.2376, 0.5979], ["C", "4a", 0.1624, 0.3536, 0.8469], ["C", "4a", 0.1646, 0.2829, 0.5814], ["C", "4a", 0.2246, 0.3994, 0.8296], ["C", "4a", 0.2257, 0.3632, 0.6968], ["C", "4a", 0.2641, 0.0905, 0.3525], ["C", "4a", 0.2688, 0.1262, 0.2226], ["C", "4a", 0.3185, 0.1559, 0.4862], ["C", "4a", 0.328, 0.2247, 0.2269], ["C", "4a", 0.3772, 0.2584, 0.4909], ["C", "4a", 0.3824, 0.2933, 0.3611], ["C", "4a", 0.4437, 0.3997, 0.3586], ["H", "4a", 0.05, 0.1247, 0.3793], ["H", "4a", 0.0528, 0.2411, 0.7456], ["H", "4a", 0.1613, 0.3807, 0.9504], ["H", "4a", 0.1651, 0.2557, 0.477], ["H", "4a", 0.2178, 0.0112, 0.348], ["H", "4a", 0.2259, 0.0763, 0.1186], ["H", "4a", 0.272, 0.4632, 0.9191], ["H", "4a", 0.2741, 0.3972, 0.6833], ["H", "4a", 0.3156, 0.1272, 0.5877], ["H", "4a", 0.3334, 0.2506, 0.1276], ["H", "4a", 0.4189, 0.3076, 0.5963], ["H", "4a", 0.4785, 0.4749, 0.0769], ["O", "4a", 0.4505, 0.4151, 0.2462], ["Br", "4a", 0.0731, 0.2092, 0.1006], ["Br", "4a", 0.4567, 0.1548, 0.8862]], "relaxed_in": "r²SCAN+rVV10", "before_relaxation": {"source": "a measured one from the Crystallography Open Database", "space_group": "Cc", "cell": {"a": 20.676, "b": 7.244, "c": 10.35, "beta": 116.58}, "sites": [["C", "4a", 0, 0.0037, 0], ["C", "4a", 0.0367, 0.1585, 0.4697], ["C", "4a", 0.0988, 0.279, 0.7271], ["C", "4a", 0.1015, 0.2376, 0.5984], ["C", "4a", 0.1572, 0.3567, 0.8394], ["C", "4a", 0.1631, 0.2755, 0.5838], ["C", "4a", 0.218, 0.4002, 0.8235], ["C", "4a", 0.2214, 0.3591, 0.6953], ["C", "4a", 0.2681, 0.0941, 0.3571], ["C", "4a", 0.2723, 0.1341, 0.2287], ["C", "4a", 0.3212, 0.1568, 0.4879], ["C", "4a", 0.3294, 0.2333, 0.2325], ["C", "4a", 0.379, 0.2587, 0.4916], ["C", "4a", 0.3834, 0.2987, 0.3639], ["C", "4a", 0.4443, 0.4053, 0.3607], ["H", "4a", 0.0518, 0.1229, 0.3938], ["H", "4a", 0.0562, 0.2532, 0.7371], ["H", "4a", 0.1558, 0.3807, 0.9284], ["H", "4a", 0.1656, 0.2441, 0.4969], ["H", "4a", 0.2287, 0.0238, 0.3545], ["H", "4a", 0.2354, 0.0925, 0.1389], ["H", "4a", 0.2579, 0.4584, 0.9003], ["H", "4a", 0.2635, 0.3885, 0.6845], ["H", "4a", 0.3182, 0.1302, 0.575], ["H", "4a", 0.3325, 0.258, 0.1453], ["H", "4a", 0.4155, 0.3014, 0.5814], ["H", "4a", 0.4765, 0.4647, 0.0616], ["O", "4a", 0.4517, 0.4179, 0.2513], ["Br", "4a", 0.0733, 0.2022, 0.0993], ["Br", "4a", 0.4583, 0.1559, 0.8885]]}}, "measured": ["Measured at 120 K: a = 20.676 Å, b = 7.244 Å, c = 10.350 Å and β = 116.58° (Harrison et al., Acta Crystallographica C, 2005; COD 2015140). The relaxed volume is 3.9% smaller. In the measured cell, the relaxed fractional coordinates put every atom but H within 0.12 Å of its measured place, and every H within 0.27 Å. A measured place of H is often rough, above all where it was found with X-rays, which hardly see H and put it too near the atom that it is bonded to."], "notes_on_the_results": {"notes": ["DFT reaches this structure both by itself and after a learned potential has taken the relaxation's first steps. No distortion of lower symmetry was looked for, except any that an order of spins or orbitals brings, so the crystal may be unstable against one.", "The strongest bonds, judged by their lengths, form separate C₁₅H₁₂OBr₂ groups, and the shortest contact between those is H–O at 2.10 Å. Between atoms other than H it is C–O at 3.17 Å.", "No moments survive from a start with parallel spins.", "The band gap is indirect, from the zone-boundary point k = (1, 0, 0) to a point near k = (1, 0.3, 0). At their nearest, the two edges' k-points lie 0.26 Å⁻¹ apart. The least direct gap lies at the zone-boundary point k = (1, 0, 0). Here k is in the reciprocal axes of the conventional cell."]}, "run_times": {"relaxation_and_ground_state": ["The learned potential PET-MAD, first guess at the structure, which DFT may not use (60 atoms): 40 s on 4 vCPUs (AMD EPYC).", "r²SCAN+rVV10 single point, 2 runs (60 atoms, 16 k-points, spin-polarised): 18 to 37 s each on 16 vCPUs (AMD EPYC).", "r²SCAN+rVV10 relaxation, 3 runs (60 atoms): from 16 s (10 k-points, 10 steps) to 31 s (16 k-points, 10 steps) on 16 vCPUs (AMD EPYC), summing to 72 s.", "r²SCAN+rVV10 single point with band energies, 3 runs (60 atoms, 16 k-points): from 14 s (bands at 10 k-points) to 33 s (bands at 49 k-points) on 16 vCPUs (AMD EPYC), summing to 72 s.", "Together these used 56 vCPU-minutes."]}}